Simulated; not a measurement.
{"formula": "Ca3InN3", "space_group": "P6_3/m", "property": "Bader charges", "method": {"name": "r²SCAN, with Bader's analysis of the density", "program": "our DFT code", "known_error": "In our tests on over 100 crystals, our DFT code's and VASP's mean charges of an element differed by 0.01 e in the median, and by about 0.3 e at most, in perchlorates, where our DFT code's match a calculation with all the electrons."}, "notes": ["A Bader charge is not an oxidation state: in a salt it's usually smaller, and in an alloy it also counts how the atoms share the space.", "Our own script averages the atoms' charges, and gives any maximum of the density on a bond between two like atoms of a non-metal or metalloid to those atoms."], "values": {"mean_charges_e": {"Ca": 1.45, "In": 0.98, "N": -1.78}, "mean_basin_volumes_Å3": {"Ca": 13.4, "In": 19.9, "N": 20.1}}, "structure": {"cell": {"a": 7.42, "c": 5.047}, "sites": [["Ca", "6h", 0.3396, 0.0652, 0.25], ["In", "2c", "1/3", "2/3", 0.25], ["N", "6h", 0.0663, 0.6974, 0.25]], "relaxed_in": "r²SCAN", "starting_structure": "a calculated one from the Materials Project"}, "ground_state": {"method": "r²SCAN", "program": "our DFT code", "energy_above_hull_meV_per_atom": 76, "magnetic_order": "none"}, "notes_on_the_results": {"notes": ["The remaining notes are on the crystal's structure and ground state.", "Another structure of this formula, one built by analogy with a form of Ca₃AlN₃, in space group P2_1/c, lies 19 meV per atom below the crystal.", "At its size, the gap in r²SCAN is typically 20 to 40% too narrow, by our tests, and can be under half the real one."]}, "run_times": {"this_property": ["Our DFT code, r²SCAN single point with Bader charges (14 atoms, 200 k-points): 14 s on 4 vCPUs (AMD EPYC)."]}}